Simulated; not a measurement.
{"formula": "Ti2PtSi2", "space_group": "C2/m", "property": "orbital make-up of the electronic states", "method": {"name": "r²SCAN, with Löwdin's projections of the states", "program": "our DFT code", "known_error": "In our tests on 61 crystals, our DFT code and VASP agreed within 0.05 eV on a centre and 1 point on a share nine times in ten, but another choice of orbitals often changes a share by 10 to 60% of itself, and typically moves a centre by 0.1 eV, or by 0.3 for an early metal's d and 0.7 for a metal's p."}, "notes": ["Our DFT code projects the states on free atoms' orbitals, made orthogonal by Löwdin's method, and our own script averages over energy, so counts and shares are approximate.", "A shell's centre is the mean energy of the middle 80% of its filled states, over all its element's atoms, and its marks are the means around their 10% and 90% points. Its count includes its share of the bonds, so a formally empty shell has one too.", "Energies are from the Fermi level, and states are counted down to −12 eV, or −17 for Ti 3d and Si 3p. A shell may have gaps between its marks, so its centre is a mean and needn't be a level. Weight in a distant band can pull a mark far out, and the centre too.", "Densities of states are of both spins, and are converged to about 5%, except beside narrow peaks and in dips. Those at the Fermi level are averaged over about 0.1 eV, so beside a steep edge they take in its tail.", "The rest of the states lies in shells that aren't named, such as most elements' outer s, or in no orbital, as between the atoms. Most metals' empty p shells aren't projected on, so their neighbours' counts and shares take in part of that weight.", "These states are calculated without spin–orbit coupling, which would split Pt 5d."], "values": {"filled_shells": {"Ti 3d": {"electrons_per_atom": 3.0, "centre_eV": -1.85, "lower_mark_eV": -5.6, "upper_mark_eV": -0.3}, "Pt 5d": {"electrons_per_atom": 9.0, "centre_eV": -4.81, "lower_mark_eV": -6.9, "upper_mark_eV": -2.3}, "Si 3p": {"electrons_per_atom": 3.1, "centre_eV": -4.11, "lower_mark_eV": -7.7, "upper_mark_eV": -1.3}}, "states_at_the_fermi_level_per_eV_per_atom": 0.58, "mean_states_per_eV_per_atom_in_ranges_from_the_fermi_level": {"−1.5 to 0 eV": 0.59, "−0.3 to 0 eV": 0.66, "0 to 0.3 eV": 0.55, "0 to 1.5 eV": 0.73}, "shares_at_the_fermi_level_percent": {"Ti 3d": 76, "Si 3p": 9, "Pt 5d": 8, "the rest": 7}, "states_at_the_fermi_level_per_eV_per_atom_of_its_element": {"Ti 3d": 1.11, "Pt 5d": 0.23, "Si 3p": 0.13}}, "structure": {"cell": {"a": 9.886, "b": 3.81, "c": 9.062, "beta": 117.8}, "sites": [["Ti", "4i", 0.0176, 0, 0.1865], ["Ti", "4i", 0.1878, 0, 0.5989], ["Pt", "4i", 0.2887, 0, 0.1474], ["Si", "4i", 0.3697, 0, 0.9293], ["Si", "4i", 0.4641, 0, 0.6103]], "relaxed_in": "r²SCAN", "starting_structure": "a guess, made by putting other elements into a known structure and scaling its cell"}, "ground_state": {"method": "r²SCAN", "program": "our DFT code", "energy_above_hull_meV_per_atom": 86, "magnetic_order": "none"}, "notes_on_the_results": {"notes": ["Within 1.5 eV of the Fermi level the density of states, per eV and atom and averaged over about 0.1 eV, is highest (1.16) at +1.45 eV. Within 1.5 eV of the Fermi level it is lowest (0.42) at +0.70 eV.", "The remaining notes are on the crystal's structure and ground state.", "Another structure of this formula, one from Alexandria in space group P4/mbm, lies 65 meV per atom below the crystal."]}, "run_times": {"this_property": ["Our DFT code, r²SCAN single point with density of states (10 atoms, 10×10×10 k-mesh, 19×19×19 k-mesh for the density of states): 2.7 min on 16 vCPUs (Intel Xeon)."]}}